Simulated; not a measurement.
{"formula": "Cs2PdF6", "space_group": "Fm-3m", "property": "electric field gradients and quadrupole couplings", "method": {"name": "r²SCAN", "program": "dft", "known_error": "In our tests on 74 crystals, 83 quadrupole couplings of various elements lay typically 10% from the measured ones, and within 25% four times in five, though small ones can be far off."}, "notes": ["The gradients are for atoms at rest. Vzz is the tensor's principal value of largest size.", "The remaining notes are on the crystal's structure and ground state.", "In our tests on compounds of Rh, Ir, Pd, Pt or Au with oxygen or a halogen, the gap in r²SCAN was typically 30 to 50% narrower than HSE06's, which may itself be too wide."], "caution": "The crystal's structure or ground state is in some doubt; see the notes after the results.", "structure": {"cell": {"a": 9.012}, "sites": [["Cs", "8c", 0.25, 0.25, 0.25], ["Pd", "4a", 0, 0, 0], ["F", "24e", 0.213, 0, 0]], "relaxed_in": "r²SCAN", "starting_structure": "a measured one from the Crystallography Open Database"}, "values": {"sites": {"Cs": {"Vzz_1e21_V_per_m2": 0.0}, "Pd": {"Vzz_1e21_V_per_m2": 0.0}, "F": {"Vzz_1e21_V_per_m2": 21.2, "asymmetry": 0.0, "Vzz_axis": "along ⟨100⟩ (towards a neighbouring Pd)"}}}, "ground_state": {"method": "r²SCAN", "program": "dft", "energy_above_hull_meV_per_atom": 0, "magnetic_order": "none"}, "notes_on_the_results": {"notes": ["Among the atoms of F, Vzz lies along 3 different directions.", "By Löwdin's projections, F's p orbital along the axis of Vzz holds 1.64 electrons, and the two across it 1.94 each on average. These counts move charge from anions to cations, so they compare only between sites with like neighbours, and to about 0.03 electron. In our tests such counts followed large changes of a gradient, but not always those of about 10%.", "The remaining notes are on the crystal's structure and ground state.", "Only estimates put some other structures of this formula higher, so one may still be lower. They rest partly on a stored DFT result in the DFT code's r²SCAN+rVV10, shifted by a fit to the scale of the DFT code's r²SCAN, and partly on a structure that a learned potential relaxed, and DFT didn't."]}, "run_times": {"this_property": ["r²SCAN single point with electric field gradients (9 atoms, 6×6×6 k-mesh): 5 s on 4 vCPUs (AMD EPYC).", "r²SCAN single point (9 atoms, 6×6×6 k-mesh): 5 s on 4 vCPUs (AMD EPYC).", "Together these used 40 vCPU-seconds."]}}